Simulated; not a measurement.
{"formula": "CsCu2Sc3Te6", "space_group": "C2/m", "property": "surface energy and band edges", "of": {"face": "(2 0 -1)", "termination": "half a plane of Cs, with Te at 1.13 Å beneath it as cut"}, "method": {"name": "r²SCAN+rVV10 on a slab, with HSE06 for the band edges that are marked so", "program": "dft", "known_error": "In our tests on ten faces, ionisation energies were on average 0.4 eV off in HSE06 and 0.8 in r²SCAN, and up to 1.1 and 1.7 too low (MgO), and seven faces' affinities 0.3 and 0.4 eV off on average, and up to 0.9 and 1.2; the surface energy is untested."}, "notes": ["The cut leaves half of one plane on each side, and a face that ends in a whole plane can have very different values.", "The cut breaks 11.4 Cs–Te (3.90 to 4.19 Å) and 4.6 Sc–Te (2.92 Å) bonds per nm², for the two new faces together.", "The slab is bare and stoichiometric. A learned potential (PET-OMat) chose its cut and starting positions, from which r²SCAN+rVV10 relaxed it, with its middle held. A reconstruction may have been missed.", "The remaining notes are on the crystal's structure and ground state.", "r²SCAN+rVV10 puts Cu's and Ag's filled d levels too high, so such a compound's gap is typically 0.6 to 1.1 eV too narrow, and can close.", "With spin–orbit coupling a gap in r²SCAN+rVV10 is usually too narrow, so it needn't be nearer the real one than the gap without."], "structure": {"cell": {"a": 17.808, "b": 4.14, "c": 10.281, "beta": 113.4}, "sites": [["Cs", "2a", 0, 0, 0], ["Cu", "4i", 0.2744, 0, 0.0835], ["Sc", "2c", 0, 0, 0.5], ["Sc", "4i", 0.2883, 0, 0.3651], ["Te", "4i", 0.1401, 0, 0.4225], ["Te", "4i", 0.2981, 0, 0.8517], ["Te", "4i", 0.4267, 0, 0.2848]], "relaxed_in": "r²SCAN+rVV10", "starting_structure": "a calculated one from the Materials Project", "slab": {"atoms": 72, "thickness_A": 23.8, "surface_cell": {"a": 8.28, "b": 10.8, "gamma": 78.9}}}, "values": {"surface_energy_J_per_m2": 0.37, "ionisation_energy_eV": 3.36, "electron_affinity_eV": 3.17, "ionisation_energy_hse06_eV": 3.57, "electron_affinity_hse06_eV": 2.93, "gap_at_face_eV": 0.19, "tensile_surface_stress_averaged_over_directions_N_per_m": 0.2, "outer_atoms_move_out_from_slab_middle_A": {"Cs": -0.53}}, "ground_state": {"method": "r²SCAN+rVV10", "program": "dft", "energy_above_hull_meV_per_atom": 0, "magnetic_order": "none"}, "notes_on_the_results": {"notes": ["The values leave out spin–orbit coupling, which takes the crystal's gap from 0.19 to 0.07 eV, and can move both band edges."]}, "run_times": {"this_property": ["The learned potential PET-OMat, first guess at the structure, which DFT may not use (12 atoms): 15 s on 4 vCPUs (AMD EPYC).", "The learned potential PET-OMat, screening and relaxations of candidate slabs, 3 runs (at most 128 atoms): from 69 s (1 face) to 6.2 min (17 faces) on 16 vCPUs (AMD EPYC), summing to 8.8 min.", "r²SCAN+rVV10 relaxation in a fixed cell, 6 runs (cell with vacuum): from 72 s (48 atoms, 9 k-points, 5 steps) to 3.5 min (108 atoms, 6 k-points, 6 steps) on 16 vCPUs, summing to 13 min.", "r²SCAN+rVV10 single point, 12 runs: from 11 s (12 atoms, 102 k-points) to 82 s (108 atoms, 6 k-points, cell with vacuum) on 16 vCPUs (AMD EPYC), summing to 8.6 min.", "r²SCAN+rVV10 single point with band energies, 3 runs (cell with vacuum): from 2.2 min (72 atoms, 12 k-points, bands at 17 k-points) to 5.8 min (108 atoms, 6 k-points, bands at 14 k-points) on 16 vCPUs (AMD EPYC), summing to 11 min.", "r²SCAN+rVV10 single point with band energies, 2 runs (12 atoms, 60 k-points, bands at 1 k-point): 16 s each on 4 vCPUs (AMD EPYC).", "HSE06 single point with band energies (12 atoms, 60 k-points, bands at 2 k-points): 44 s on 16 vCPUs (AMD EPYC).", "HSE06 single point (12 atoms, 60 k-points): 5.4 min on 16 vCPUs (AMD EPYC).", "HSE06 single point, 3 runs (cell with vacuum): from 2.7 min (48 atoms, 4 k-points) to 5.2 min (72 atoms, 2 k-points) on 16 vCPUs, summing to 11 min.", "Together these used 16 vCPU-hours.", "These runs were for 3 cuts of its faces together."]}}